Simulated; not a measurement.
{"formula": "BaHfS3", "space_group": "Pnma", "property": "spin–orbit splittings at the band edges", "method": {"name": "r²SCAN with spin–orbit coupling", "program": "dft", "known_error": "In our tests on 11 semiconductors with no atom heavier than tellurium, r²SCAN's split-off energies were typically 5% under the measured ones (in Carrier and Wei, arXiv:cond-mat/0403409), while its gaps are usually too narrow, and its spin splittings have had only one test against measurement (Sakano et al., arXiv:1205.3005)."}, "notes": ["The bands, and so the gap, were made self-consistent with spin–orbit coupling, with no atom moved.", "The crystal has an inversion, which with time reversal keeps every level twofold, so no band's spins are split.", "The remaining notes are on the crystal's structure and ground state.", "The gap in r²SCAN is typically 20 to 30% too narrow, by our tests.", "With spin–orbit coupling a gap in r²SCAN is usually too narrow, so it needn't be nearer the real one than the gap without."], "caution": "Some of these results are doubtful; see the notes after them.", "structure": {"cell": {"a": 7.059, "b": 9.958, "c": 7.014}, "sites": [["Ba", "4c", 0.041, 0.25, 0.4917], ["Hf", "4a", 0, 0, 0], ["S", "4c", 0.4961, 0.25, 0.5595], ["S", "8d", 0.2149, 0.5311, 0.7152]], "relaxed_in": "r²SCAN", "starting_structure": "a calculated one from the Materials Project"}, "values": {"r²SCAN_gap_without_the_coupling_eV": 1.57, "r²SCAN_gap_with_the_coupling_eV": 1.48, "valence_top_at": "Γ", "conduction_bottom_at": "Γ", "valence_spin_splitting_meV": 0, "valence_spin_splitting_coefficient_α_eV_Å": 0, "conduction_spin_splitting_meV": 0, "conduction_spin_splitting_coefficient_α_eV_Å": 0}, "ground_state": {"method": "r²SCAN", "program": "dft", "energy_above_hull_meV_per_atom": 0, "magnetic_order": "none"}, "notes_on_the_results": {"notes": ["Without the coupling, the valence edge at Γ has three levels within 79 meV. With it, the second pair of levels there lies 45 meV lower than the first, and the third 220 meV lower. The closest fit to one threefold level has a split-off energy of 189 meV. That doesn't count as a value, since without the coupling another level lies only 89 meV beyond them, and may be among those pairs.", "Without the coupling, the conduction edge at Γ has three levels within 127 meV. With it, the second pair of levels there lies 68 meV higher than the first, and the third 224 meV higher. The closest fit to one threefold level has a split-off energy of 167 meV, with the reverse of the coupling's sign in p orbitals. That doesn't count as a value, since without the coupling another level lies only 169 meV beyond them, and may be among those pairs.", "The remaining notes are on the crystal's structure and ground state.", "Learned potentials relaxed some other structures of this formula and put them higher, and DFT didn't calculate them, so one may still be lower."]}, "run_times": {"this_property": ["r²SCAN+SOC single point with band energies (20 atoms, 24 k-points, with a search for the band edges): 9.8 min on 16 vCPUs (AMD EPYC)."]}}